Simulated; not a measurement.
{"formula": "K2BaUSe4", "space_group": "P2/m", "property": "magnetic ground state among collinear orders", "method": {"name": "r²SCAN+rVV10", "program": "dft", "known_error": "On compounds of Ce, Yb and the actinides in our tests, it told rightly whether a magnet has a net moment or is an antiferromagnet in 29 of 41, and gave moments to 30 of 43 that have no magnetic order. Its competing phases and elements may have used any of our builds. Put on one zero, their energies agreed within 0.13 meV per atom in nine of ten, but about one magnetic run in fifty ended in another state."}, "notes": ["The moments are spins alone, and a site's is that within a sphere whose radius is about 0.4 of its atom's shortest bond.", "A label such as Se1 counts that element's sites, in the structure's order.", "A partly filled 5f shell has several states in r²SCAN, and a calculation can end in one that is up to 0.1 eV per atom above the lowest, with another gap and another ranking of the magnetic orders.", "The moments on uranium are the spins alone, without the orbital moment, which opposes the spin and is usually as large or larger. The real moments on uranium, and their order, may be quite different, or they may vanish.", "r²SCAN puts the filled 5f levels of uranium too high and the empty ones too low, so the real gap may be much wider than r²SCAN's."], "caution": "Some of these results are doubtful; see the notes after them.", "values": {"magnetic_order": "ferromagnetic", "kind_of_order_is_decided_in_this_method": false, "net_moment_μB_per_formula_unit": 2.0, "magnetisation_T": 0.09, "site_moments_μB": {"U": 2.02, "Se1": -0.05, "Se2": -0.04}, "list_of_orders": [{"order": "spins opposed in none of the U–U pairs at 4.43 Å, none at 7.84 Å and all at 7.92 Å", "energy_meV_per_magnetic_atom": -36}, {"order": "spins opposed in all of the U–U pairs at 4.43 Å, none at 7.84 Å and none at 7.92 Å", "energy_meV_per_magnetic_atom": -27}, {"order": "spins opposed in all of the U–U pairs at 4.43 Å, all at 7.84 Å and none at 7.92 Å", "energy_meV_per_magnetic_atom": -26}, {"order": "spins opposed in all of the U–U pairs at 4.43 Å, none at 7.84 Å and all at 7.92 Å", "energy_meV_per_magnetic_atom": -26}, {"order": "parallel spins", "energy_meV_per_magnetic_atom": 0}]}, "structure": {"cell": {"a": 7.842, "b": 4.426, "c": 7.922, "beta": 108.72}, "sites": [["K", "1a", 0, 0, 0], ["K", "1e", 0.5, 0.5, 0], ["Ba", "1f", 0, 0.5, 0.5], ["U", "1g", 0.5, 0, 0.5], ["Se", "2m", 0.2794, 0, 0.7167], ["Se", "2n", 0.2883, 0.5, 0.2893]], "relaxed_in": "r²SCAN+rVV10", "starting_structure": "a calculated one from the Alexandria database"}, "ground_state": {"method": "r²SCAN+rVV10", "program": "dft", "energy_above_hull_meV_per_atom": 32}, "notes_on_the_results": {"notes": ["By their coarse meshes of k-points, the list's energies can be several meV off.", "The magnetic order is undecided, since the lowest states are too close to rank with confidence. One of them has opposed spins and no net moment, and the values are for another.", "No state is clearly lower than this one, of those found from nine collinear starts. The list's distances and energies, per U, are from rougher runs with fewer k-points, on the structure relaxed from parallel spins. With the full k-points, and relaxed only where that promised a gain, the best other state lies 0.1 meV per U lower. That is so slight that parallel spins are shown by convention. The list leaves out further states, from −26 up.", "The rougher runs and the final ones disagree by far more than their k-points explain, so they probably reached different fillings of the orbitals. So the differences from parallel spins in the list aren't couplings of the spins, and the order is in doubt.", "Its bands and formation energy have no values with spin–orbit coupling, since the further runs for that didn't find the crystal's gap again, even without the coupling.", "The sizes of their spin moments in μB with the coupling, and in brackets without it, are: U 1.89 (2.04), net 1.91 (2.00) per formula unit."]}}